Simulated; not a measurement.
{"formula": "CsK2B4PO10", "space_group": "P-1", "property": "effective masses", "method": {"name": "r²SCAN without spin–orbit coupling or phonons, as the bare bands' conductivity masses, averaged over each edge's carriers at 300 K", "program": "The DFT code and BoltzTraP2 26.3.1", "known_error": "We have no test on bands as narrow as its holes', whose masses depend strongly on the functional, and whose real carriers often hop as small polarons, while in our tests the electrons' masses of 12 semiconductors were 8% off HSE06's."}, "notes": ["A carrier's mass is the harmonic mean over directions.", "The distance to the next band is the least at one k-point, among the states within 0.1 eV of the edge.", "A density-of-states mass gives the effective density of states at 300 K, and can lie under the conductivity mass where a band isn't parabolic.", "Values are capped at 50 mₑ. A heavier mass is only rough, and the interpolation's noise can make it far too light.", "Coordinates of k are in the reciprocal axes of the conventional cell.", "The remaining notes are on the crystal's structure and ground state.", "The gap in r²SCAN is typically 20 to 30% too narrow, by our tests."], "structure": {"cell": {"a": 6.63, "b": 6.62, "c": 13.255, "alpha": 86.63, "beta": 79.69, "gamma": 60.15}, "sites": [["Cs", "2i", 0.1834, 0.4397, 0.3463], ["K", "2i", 0.221, 0.8224, 0.5951], ["K", "2i", 0.2847, 0.2999, 0.0633], ["B", "2i", 0.1344, 0.814, 0.1429], ["B", "2i", 0.1715, 0.7884, 0.868], ["B", "2i", 0.288, 0.0869, 0.8072], ["B", "2i", 0.4294, 0.3616, 0.835], ["P", "2i", 0.4847, 0.2223, 0.6369], ["O", "2i", 0.0323, 0.251, 0.8285], ["O", "2i", 0.0675, 0.0429, 0.1183], ["O", "2i", 0.2184, 0.568, 0.8892], ["O", "2i", 0.2507, 0.9351, 0.3931], ["O", "2i", 0.3392, 0.8486, 0.8324], ["O", "2i", 0.362, 0.3517, 0.5487], ["O", "2i", 0.3654, 0.0784, 0.6905], ["O", "2i", 0.3626, 0.6475, 0.1375], ["O", "2i", 0.4193, 0.1525, 0.8586], ["O", "2i", 0.4277, 0.4113, 0.7212]], "relaxed_in": "r²SCAN", "starting_structure": "a calculated one from the Open Quantum Materials Database"}, "values": {"electron_mass_mₑ": 0.57, "electron_masses_by_direction_mₑ": {"at 9° from [011]": 0.5, "at 24° from [11−1]": 0.59, "at 3° from the normal to the bc plane": 0.63}, "electron_density_of_states_mass_mₑ": 0.56, "effective_density_of_conduction_states_at_300_K_per_cm3": 1.1e+19, "conduction_bottom_at": "Γ", "distance_to_the_next_conduction_band_eV": 0.88, "hole_mass_mₑ": 38, "hole_masses_by_direction_mₑ": {"at 9° from the normal to the bc plane": 17, "at 9° from b": "over 50", "at 9° from the normal to the ab plane": "over 50"}, "hole_density_of_states_mass_mₑ": 18, "effective_density_of_valence_states_at_300_K_per_cm3": 2e+21, "valence_top_at": "near k = (0.26, 0.03, 0.55)", "distance_to_the_next_valence_band_eV": 0.01}, "ground_state": {"method": "r²SCAN", "program": "dft", "energy_above_hull_meV_per_atom": 0, "magnetic_order": "none"}, "notes_on_the_results": {"notes": ["Holes, whose edge lies at a point near k = (0.26, 0.03, 0.55): 16.9 mₑ at 9° from the normal to the bc plane, 65 at 9° from b and 210 at 9° from the normal to the ab plane, with a harmonic mean of 37.9. Their density-of-states mass, with all bands and valleys, is 18.5 mₑ. At the edge's own wavevector, the next band lies 0.09 eV lower. Among the states within 0.1 eV of the edge, that vertical distance falls to about 0.01 eV."]}, "run_times": {"this_property": ["r²SCAN single point with band energies, 6 runs (36 atoms, 24 k-points): from 5 s (bands at 1 k-point) to 35 s (bands at 320 k-points) on 16 vCPUs, summing to 2.5 min.", "BoltzTraP2, band interpolation and Boltzmann transport (36 atoms, 7 bands, 585 irreducible k-points): 7 s on 4 vCPUs (Intel Xeon).", "Together these used 40 vCPU-minutes."]}}